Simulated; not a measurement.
{"formula": "MgSc2Se4", "space_group": "Fd-3m", "property": "Seebeck coefficient against doping and temperature", "of": {"carriers": "holes"}, "method": {"name": "Boltzmann equation at a constant relaxation time, on HSE06's bands with spin–orbit coupling, as our own script fitted them to its levels and r²SCAN's", "program": "The DFT code and BoltzTraP2 26.3.1"}, "notes": ["BoltzTraP2 interpolated the bands from 35 k-points that symmetry leaves distinct, and misses further points near the edges by about 1 meV.", "Each mass is that of one parabolic band with as many holes and the same conductivity or Seebeck coefficient.", "While one sign of carrier conducts, the coefficient depends on how the relaxation time changes with energy, and not on its length. The second set of values has scattering in proportion to the density of states, which in doped crystals missed measurements by more, nearly always falling short, and sometimes had the wrong sign.", "The highest power factor is sought among the dopings of 10¹⁷ to 10²¹ per cm³ that give the coefficient the carriers' own sign, and leave the Fermi level within 0.5 eV of the gap.", "Doping only moves the Fermi level in the static crystal's bands, which is crude at 10²¹ per cm³. Phonon drag and polarons are left out, and whether the crystal can be so doped or so heated isn't calculated.", "The remaining notes are on the crystal's structure and ground state.", "The gap in r²SCAN is typically 20 to 30% too narrow, by our tests."], "caution": "Some of these results are doubtful; see the notes after them.", "values": {"net_doping_per_cm3": [1e+18, 1e+19, 1e+20, 1e+21], "seebeck_coefficient_microvolt_per_K": {"300 K": [506, 310, 133, 37], "600 K": [599, 401, 212, 73], "900 K": [656, 458, 264, 105]}, "seebeck_coefficient_with_scattering_by_density_of_states_microvolt_per_K": {"300 K": [453, 259, 93, 7], "600 K": [542, 345, 158, 23], "900 K": [593, 395, 203, 45]}, "conductivity_over_relaxation_time_1e18_per_ohm_m_s": {"300 K": [0.038, 0.38, 3.6, 28], "600 K": [0.035, 0.35, 3.4, 27], "900 K": [0.031, 0.31, 3.1, 25]}, "undoped_seebeck_coefficient_microvolt_per_K": {"900 K": -199}, "undoped_seebeck_coefficient_with_scattering_by_density_of_states_microvolt_per_K": {"900 K": -736}, "undoped_conductivity_over_relaxation_time_1e18_per_ohm_m_s": {"900 K": 3.9e-05}, "undoped_carriers_of_each_sign_per_cm3": {"900 K": 510000000000000.0}, "fermi_level_below_the_valence_band_top_eV": {"300 K": [-0.09, -0.03, 0.06, 0.28], "600 K": [-0.23, -0.11, 0.02, 0.27], "900 K": [-0.4, -0.22, -0.03, 0.24]}, "conductivity_mass_in_electron_masses": {"300 K": [0.75, 0.75, 0.78, 1.0], "600 K": [0.81, 0.82, 0.84, 1.1], "900 K": [0.9, 0.9, 0.92, 1.1]}, "seebeck_mass_in_electron_masses": {"300 K": [1.1, 1.1, 1.1, 1.2], "600 K": [1.1, 1.1, 1.1, 1.3], "900 K": [1.2, 1.2, 1.2, 1.3]}, "highest_power_factor_over_relaxation_time_1e10_W_per_m_K2_s": {"300 K": 6.5, "600 K": 17, "900 K": 29}, "doping_at_that_power_factor_per_cm3": {"300 K": 9e+19, "600 K": 3e+20, "900 K": 5e+20}, "seebeck_coefficient_at_that_power_factor_microvolt_per_K": {"300 K": 138, "600 K": 140, "900 K": 145}, "gap_of_these_bands_eV": 1.88}, "structure": {"origin_choice": 2, "cell": {"a": 11.176}, "sites": [["Mg", "8a", 0.125, 0.125, 0.125], ["Sc", "16d", 0.5, 0.5, 0.5], ["Se", "32e", 0.2575, 0.2575, 0.2575]], "relaxed_in": "r²SCAN", "starting_structure": "a calculated one from the Materials Project"}, "ground_state": {"method": "r²SCAN", "program": "dft", "energy_above_hull_meV_per_atom": 0, "magnetic_order": "none"}, "notes_on_the_results": {"notes": ["The bands are r²SCAN's, corrected by a fit to HSE06's own levels at 33 k-points. Near the edges the fit misses a point that is left out of it by about 1 meV, on average.", "The bands have a gap of 1.88 eV, against a gap of 1.40 eV in r²SCAN with spin–orbit coupling.", "Within 0.3 eV of their top, the valence bands have maxima at Γ (one valley, shared by 2 bands).", "The undoped values hang on the gap, and the coefficient above all on the assumption that electrons and holes have the same relaxation time. At 900 K they hold only for a perfect crystal, since a real one's defects can outnumber so few carriers. At 900 K the coefficient can be tens of μV/K off, since the sums count no state over 18 kT from the Fermi level. At 300 and 600 K the gap is too wide for the sums to give them.", "The remaining notes are on the crystal's structure and ground state.", "Learned potentials relaxed some other structures of this formula and put them higher, and DFT didn't calculate them, so one may still be lower."], "on_the_method": {"known_error": "In our only tests with gaps over 1 eV in r²SCAN, on three oxides and TiCoSb, whose gaps reach 2.2 eV, it fell short of all 14 measured coefficients, typically by a third."}}, "run_times": {"this_property": ["r²SCAN+SOC single point with band energies, 3 runs (14 atoms, 3×3×3 k-mesh): from 7 s (bands at 10 k-points) to 32 s (bands at 43 k-points) on 16 vCPUs (AMD EPYC), summing to 52 s.", "r²SCAN+SOC single point with band energies (14 atoms, 3×3×3 k-mesh, bands at 3 k-points): 33 s on 4 vCPUs (AMD EPYC).", "Gaussian-process model of a hybrid's correction to the bands, 3 runs: 1 s each on 4 vCPUs (AMD EPYC), summing to 3 s.", "HSE06+SOC single point with band energies, 4 runs (14 atoms, 16 k-points, light settings): from 1.8 min (bands at 6 k-points) to 2.3 min (bands at 9 k-points) on 32 vCPUs (AMD EPYC), summing to 8.3 min.", "BoltzTraP2, band interpolation and Boltzmann transport (14 atoms, 9 bands, 35 irreducible k-points): 3 s on 4 vCPUs (AMD EPYC).", "BoltzTraP2, band interpolation and search for valleys (14 atoms, 9 bands, 35 irreducible k-points): 2 s on 4 vCPUs (AMD EPYC).", "Together these used 4.7 vCPU-hours."]}}